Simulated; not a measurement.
{"material": "amorphous Mg₆₀Ni₂₁Al₁₉", "family": "amorphous metals", "design": {"base": "Mg", "second": "Al", "second_percent": 19, "third": "Ni", "third_percent": 21, "fourth": null, "fourth_percent": 0}, "nominal_atomic_percent": {"Al": 19.0, "Mg": 60.0, "Ni": 21.0}, "method": "One cell of this glass, which learned potentials quenched from the melt and DFT then relaxed. One cell's values scatter about the glass's. So fast a quench leaves more disorder than a real glass has, and the composition may really crystallise or unmix. VASP then calculated the cells in r²SCAN at one k-point, without spin. A cell counts as relaxed if no force is over 0.15 eV/Å. For the moduli, our DFT code relaxed the atoms of this cell further, to a tolerance of 0.01 eV/Å, in r²SCAN at one k-point, at VASP's volume and with spin treated as in VASP. No atom moved by more than 0.06 Å. Our DFT code then relaxed the atoms again under each of six strains, at ±1%. A cell gives no moduli if an atom then moves by over 0.15 Å. One k-point is coarse for a metal, so a finer mesh could move the moduli either way. The moduli are Voigt's averages, an upper bound. Neighbours are counted within the mean of their solid-angle shells, and their means are over the atoms. The mean bond length averages each kind of bond's median. The formation energy is from the elements' crystals and molecules, whose runs had their own cutoff and k-meshes, with no correction.", "check_against_measurements": {"summary": "Against measurements on amorphous metals, this method's mean error, and its root-mean-square error in a change, were: density 3% high and 9% (31 cases); Young's modulus 9% low and 17% (58 cases, and 2 with no value). Over amorphous materials of all sorts, they were 1% high and 2% for 50 bond lengths, and 1% high and 13% for 53 coordination numbers. No formation energy or thermal conductivity was compared. Magnetisations were compared almost only for alloys rich in Fe, Co and Ni. The spins start parallel, so a dilute alloy can keep a moment here and really be no ferromagnet, as Co₄₅Y₅₅ did, with 0.12 T. Moduli for which DFT relaxed the atoms under strain, as here, weren't compared with measurements. In those that were, a learned potential proposed how the atoms shift, which relaxes them less fully, and so gives stiffer values. So this record's method is probably further below measured moduli, on average, than that comparison shows.", "properties": {"density": {"bar": "missed, with an error in a change of 9%, against a bar of 5.5% and 80% for predicting no change", "least_change_taken_as_resolved": "10%"}, "Young's modulus": {"bar": "unchecked", "least_change_taken_as_resolved": "22%"}}}, "known_limit": "The mean bond length averages each kind of bond's median length, by their numbers. So it isn't a true mean, and can't show a tail of long bonds.", "atoms_in_the_cell": {"Al": 20, "Mg": 61, "Ni": 21}, "density_g_per_cm3": 2.883, "youngs_modulus_gpa": 54.609, "mean_coordination": 11.922, "mean_bond_length_angstrom": 2.925, "formation_energy_ev_per_atom": -0.11, "bulk_modulus_gpa": 55.62, "shear_modulus_gpa": 20.432, "failures": [], "structure_from_the_learned_potential": {"cubic_cell_side_angstrom": 12.42, "positions_angstrom": {"Al": [[4.338, 8.556, 10.979], [4.154, 2.904, 9.186], [1.82, 6.836, 8.157], [6.325, 7.882, 9.445], [11.092, 0.844, 11.361], [10.569, 0.506, 1.603], [6.533, 10.311, 10.987], [4.134, 5.772, 8.866], [1.608, 1.517, 12.265], [10.576, 4.36, 0.348], [3.909, 11.254, 10.946], [7.29, 2.39, 1.441], [0.491, 11.23, 7.855], [2.268, 9.318, 9.436], [5.985, 8.867, 6.924], [6.799, 5.059, 9.093], [10.97, 0.426, 4.267], [8.201, 0.099, 5.049], [0.397, 4.177, 11.112], [1.312, 10.352, 1.597]], "Mg": [[0.294, 3.845, 4.887], [5.789, 2.274, 11.483], [0.473, 10.617, 4.964], [5.776, 0.295, 9.37], [10.933, 2.892, 2.753], [4.669, 1.891, 6.525], [10.58, 10.988, 9.705], [3.989, 6.745, 6.093], [11.823, 8.414, 8.181], [10.557, 5.961, 10.382], [7.569, 9.365, 1.208], [8.977, 8.744, 10.736], [9.75, 2.599, 5.532], [12.365, 8.508, 11.334], [6.505, 12.039, 2.915], [7.995, 12.279, 0.312], [2.891, 8.751, 3.73], [3.149, 2.616, 3.99], [11.57, 5.832, 2.825], [2.617, 4.078, 6.813], [2.121, 6.597, 11.046], [4.489, 10.313, 1.191], [3.137, 12.235, 8.334], [4.702, 7.364, 1.403], [6.443, 2.397, 4.211], [7.474, 6.121, 0.978], [10.16, 5.688, 5.7], [0.645, 7.115, 5.487], [1.025, 0.894, 2.605], [3.181, 3.758, 11.674], [1.233, 4.049, 1.585], [12.233, 4.479, 8.118], [3.472, 11.855, 3.983], [10.647, 10.377, 0.459], [7.818, 10.533, 8.31], [6.061, 6.171, 4.014], [8.7, 7.032, 8.077], [5.681, 11.548, 6.289], [1.398, 2.101, 9.357], [11.691, 8.731, 2.989], [8.583, 1.284, 10.174], [7.328, 4.669, 6.186], [9.953, 8.684, 5.791], [10.204, 11.472, 6.686], [8.514, 4.359, 3.145], [8.742, 7.486, 3.432], [8.207, 3.953, 11.286], [1.577, 7.436, 1.381], [7.675, 1.458, 7.326], [11.094, 1.376, 8.407], [9.306, 10.667, 3.345], [1.068, 11.562, 10.696], [2.97, 9.657, 6.652], [9.281, 3.812, 8.482], [4.23, 1.154, 1.272], [10.103, 7.295, 0.637], [2.867, 5.593, 3.674], [5.425, 5.68, 11.494], [1.077, 1.125, 6.088], [5.016, 4.167, 1.964], [6.06, 9.216, 4.031]], "Ni": [[7.825, 10.169, 5.662], [10.759, 3.082, 10.565], [11.795, 11.223, 2.711], [6.62, 2.757, 9.103], [11.987, 2.412, 0.45], [6.072, 6.566, 7.464], [5.102, 10.186, 8.998], [12.276, 6.02, 0.147], [2.606, 11.88, 0.382], [4.047, 8.057, 8.386], [7.6, 7.506, 5.717], [5.176, 4.198, 7.469], [6.477, 8.037, 11.854], [2.386, 9.452, 11.919], [8.756, 1.312, 3.022], [9.436, 2.186, 0.377], [4.751, 4.259, 5.115], [2.141, 4.614, 9.364], [7.904, 6.44, 10.671], [3.441, 1.189, 10.794], [0.099, 12.17, 0.507]]}}, "structure_relaxed_by_dft": {"cubic_cell_side_angstrom": 12.33, "positions_angstrom": {"Al": [[4.372, 8.463, 10.835], [4.157, 2.863, 9.113], [1.82, 6.798, 8.137], [6.275, 7.721, 9.254], [10.937, 0.878, 11.342], [10.399, 0.506, 1.676], [6.52, 10.173, 10.883], [4.19, 5.661, 8.649], [1.576, 1.508, 12.2], [10.494, 4.367, 0.36], [3.872, 11.111, 10.888], [7.155, 2.194, 1.596], [0.489, 11.16, 7.875], [2.243, 9.264, 9.389], [5.905, 8.817, 6.835], [6.835, 4.979, 8.801], [10.855, 0.392, 4.321], [8.152, 0.109, 5.239], [0.447, 4.16, 11.085], [1.193, 10.245, 1.477]], "Mg": [[0.325, 3.885, 4.921], [5.753, 2.091, 11.597], [0.435, 10.499, 4.977], [5.749, 0.283, 9.345], [10.961, 2.869, 2.833], [4.261, 1.759, 6.373], [10.496, 10.958, 9.691], [3.859, 6.819, 5.977], [11.692, 8.374, 8.121], [10.523, 5.919, 10.29], [7.465, 9.264, 1.156], [8.969, 8.613, 10.549], [9.693, 2.575, 5.577], [12.305, 8.421, 11.259], [6.511, 11.995, 2.953], [7.947, 12.185, 0.184], [2.823, 8.77, 3.68], [3.022, 2.686, 3.911], [11.526, 5.796, 2.796], [2.613, 4.127, 6.775], [2.216, 6.531, 11.015], [4.416, 10.275, 1.297], [3.101, 12.131, 8.369], [4.647, 7.298, 1.204], [6.31, 2.401, 4.309], [7.466, 5.988, 0.88], [10.199, 5.638, 5.597], [0.664, 7.139, 5.457], [1.026, 0.802, 2.64], [3.211, 3.661, 11.639], [1.251, 4.039, 1.583], [12.214, 4.474, 8.109], [3.494, 11.827, 4.058], [10.528, 10.312, 0.465], [7.775, 10.484, 8.216], [5.937, 6.232, 3.926], [8.682, 7.005, 7.897], [5.654, 11.501, 6.312], [1.417, 2.098, 9.322], [11.565, 8.638, 2.922], [8.572, 1.241, 9.908], [7.374, 4.799, 5.951], [9.963, 8.618, 5.616], [10.206, 11.293, 6.715], [8.476, 4.226, 3.047], [8.672, 7.375, 3.331], [8.184, 3.836, 11.164], [1.543, 7.377, 1.386], [7.194, 1.939, 7.212], [11.089, 1.352, 8.333], [9.168, 10.58, 3.354], [1.039, 11.439, 10.71], [2.951, 9.665, 6.609], [9.309, 3.86, 8.389], [4.151, 1.146, 1.418], [10.024, 7.276, 0.626], [2.782, 5.621, 3.628], [5.475, 5.448, 11.231], [1.027, 1.107, 6.043], [4.932, 4.148, 1.945], [6.002, 9.227, 3.971]], "Ni": [[7.794, 10.083, 5.642], [10.76, 3.077, 10.427], [11.646, 11.12, 2.73], [6.54, 2.783, 9.398], [11.876, 2.422, 0.498], [5.992, 6.484, 7.205], [5.112, 10.097, 8.905], [12.187, 5.993, 0.149], [2.591, 11.794, 0.42], [3.993, 7.994, 8.311], [7.537, 7.571, 5.577], [5.282, 3.945, 7.275], [6.541, 7.86, 11.629], [2.423, 9.293, 11.873], [8.726, 1.366, 3.236], [9.326, 2.29, 0.589], [4.671, 4.328, 5.038], [2.213, 4.589, 9.351], [7.9, 6.314, 10.451], [3.428, 1.134, 10.731], [0.044, 12.144, 0.564]]}}, "run_times": ["tight r²SCAN relaxation in our DFT code, 6 runs (98 to 102 atoms): 20 to 59 s each on 16 vCPUs (AMD EPYC, Intel Xeon).", "r²SCAN relaxations in our DFT code at a strain of each sign, 22 runs (98 to 102 atoms): 46 to 94 s each on 16 vCPUs (AMD EPYC, Intel Xeon)."]}